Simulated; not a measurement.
{"formula": "LaAg2Zn10", "space_group": "Fmmm", "property": "Bader charges", "method": {"name": "r²SCAN, with Bader's analysis of the density", "program": "our DFT code", "known_error": "In our tests on over 100 crystals, our DFT code's and VASP's mean charges of an element differed by 0.01 e in the median, and by about 0.3 e at most, in perchlorates, where our DFT code's match a calculation with all the electrons."}, "notes": ["Sites are numbered by element in the order of the structure's list, and are given only where an element's atoms differ by 0.05 e or more.", "A Bader charge is not an oxidation state: in a salt it's usually smaller, and in an alloy it also counts how the atoms share the space.", "Our own script averages the atoms' charges, and gives any maximum of the density on a bond between two like atoms of a non-metal or metalloid to those atoms.", "Electrons between the atoms, as in an electride, count as an atom's unless the density has a maximum there."], "structure": {"cell": {"a": 5.242, "b": 12.776, "c": 12.834}, "sites": [["La", "4a", 0, 0, 0], ["Ag", "8e", 0.25, 0.25, 0], ["Zn", "8d", 0.25, 0, 0.25], ["Zn", "16m", 0, 0.1108, 0.3846], ["Zn", "16m", 0, 0.1774, 0.1805]], "relaxed_in": "r²SCAN", "starting_structure": "a calculated one from the Alexandria database"}, "values": {"mean_charges_e": {"La": 1.42, "Ag": -0.42, "Zn": -0.06}, "charges_of_unlike_sites_e": {"Zn1": -0.15, "Zn2": -0.07, "Zn3": 0.0}, "mean_basin_volumes_Å3": {"La": 22.4, "Ag": 18.1, "Zn": 15.6}}, "ground_state": {"method": "r²SCAN", "program": "our DFT code", "energy_above_hull_meV_per_atom": 72, "magnetic_order": "none"}, "run_times": {"this_property": ["Our DFT code, r²SCAN single point with Bader charges (13 atoms, 384 k-points): 16 s on 16 vCPUs (AMD EPYC)."]}}